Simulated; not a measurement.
{"formula": "K2TlGdI6", "space_group": "C2", "property": "band gap and magnetic moments under pressure", "method": {"name": "r²SCAN+rVV10, from cells of slightly less and more volume with the shape and atoms relaxed, at 0 K", "program": "dft", "known_error": "In our tests of r²SCAN on nine mostly stiff crystals without moments, the gap's dE/d ln V was on average 1.0 eV from the measured one and its dE/dP 7 meV per GPa, though a soft crystal's error per GPa can be many times that, and those tests say nothing of a magnet's slopes."}, "notes": ["The slopes leave out spin–orbit coupling, which can change them.", "The remaining notes are on the crystal's structure and ground state.", "Without spin–orbit coupling, the gap in r²SCAN+rVV10 of a halide of Tl or Pb is typically about 10% too narrow.", "With spin–orbit coupling a gap in r²SCAN+rVV10 is usually too narrow, so it needn't be nearer the real one than the gap without.", "r²SCAN+rVV10 can choose the wrong magnetic order, or give one to a crystal that really has none."], "caution": "Some of these results are doubtful; see the notes after them.", "structure": {"cell": {"a": 8.471, "b": 14.512, "c": 8.024, "beta": 111.75}, "sites": [["K", "2a", 0, 0, 0], ["K", "2a", 0, 0.3334, 0], ["Tl", "2b", 0, 0.8435, 0.5], ["Gd", "2a", 0, 0.665, 0], ["I", "4c", 0.2112, 0.6651, 0.7604], ["I", "4c", 0.2363, 0.813, 0.2398], ["I", "4c", 0.2326, 0.5185, 0.2441]], "relaxed_in": "r²SCAN+rVV10", "starting_structure": "a calculated one, made by putting other elements into a structure from the Materials Project or the Crystallography Open Database and relaxing it with the learned potential PET-OMat"}, "values": {"gap_slope_with_pressure_meV_per_GPa": -70.8, "gap_slope_with_log_volume_eV": 0.62, "least_direct_gap_slope_with_log_volume_eV": 0.78, "log_moment_slope_with_log_volume": 0.0, "hydrostatic_bulk_modulus_GPa": 8.7}, "ground_state": {"method": "r²SCAN+rVV10", "program": "dft", "energy_above_hull_meV_per_atom": 43, "band_gap_eV": 2.53, "band_gap_with_spin_orbit_eV": 2.17, "magnetic_order": "ferromagnetic", "kind_of_order_is_decided_in_this_method": false}, "notes_on_the_results": {"notes": ["With 2% less and more volume (steps of 0.02 in ln V), and the shape and atoms relaxed, in the same magnetic order, the pressure changes by +0.18 and −0.16 GPa, which is a bulk modulus of 8.7 GPa. Each 1% of volume changes a by 0.35%, b by 0.04% and c by 0.50%, and the angles too.", "The r²SCAN+rVV10 gap changes by −12 meV when squeezed and by +13 meV when stretched, so dE/d ln V is 0.62 eV and dE/dP is −70.8 meV per GPa.", "The least direct gap changes by −15 meV when squeezed and by +16 meV when stretched, so its dE/d ln V is 0.78 eV and its dE/dP is −89.6 meV per GPa.", "The integral of the spin density's size, which is 0.72 μB per atom, changes by 0.00% when squeezed and by 0.00% when stretched, so d ln m/d ln V is 0.00. The net moment doesn't change.", "A slope of under 1 eV in the volume is within the method's error, so even its sign is unsure.", "The remaining notes are on the crystal's structure and ground state.", "The magnetic order is undecided, since the lowest states are too close to rank with confidence. The spins lie 8.0 Å or more apart and hardly couple, so they would be paramagnetic at all but the lowest temperatures."]}, "run_times": {"this_property": ["r²SCAN+rVV10 relaxation in a fixed cell, 7 runs (10 atoms, 100 k-points, spin-polarised): from 38 s (1 step) to 1.7 min (4 steps) on 16 vCPUs (Intel Xeon), summing to 8.8 min.", "r²SCAN+rVV10 single point with band energies, 3 runs (10 atoms, 100 k-points, spin-polarised): from 43 s (bands at 33 k-points) to 57 s (bands at 34 k-points) on 16 vCPUs (Intel Xeon), summing to 2.5 min.", "Together these used 3.0 vCPU-hours."]}}